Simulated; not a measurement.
{"title": "CH₃(g) + H* → CH₄(g), at a surface N atom on H-covered AlN(000-1)", "sort": "abstraction by a radical", "process": "epitaxy on AlN from the vapour, or its doping, pretreatment or contamination", "equation": "CH₃(g) + H* → CH₄(g)", "surface": "H-covered AlN(000-1): the face that ends in N. Three top atoms in four bear H. The site is a surface N atom. In the equation, * marks a group on the surface.", "molecules": ["the methyl radical"], "series": [{"series": "abstraction by a radical, as the crystal changes (reaction: CH₃(g) + H* → CH₄(g); face: (000-1); cover of the other sites: H)", "what_changes": "the crystal", "here": "AlN, at a surface N atom, with one top atom in four uncovered"}, {"series": "abstraction by a radical, as the reaction changes (crystal: AlN; face: (000-1); cover of the other sites: H; at a surface N atom, with one top atom in four uncovered)", "what_changes": "the reaction", "here": "CH₃(g) + H* → CH₄(g)"}, {"series": "abstraction by a radical, as the face changes (reaction: CH₃(g) + H* → CH₄(g); crystal: AlN; cover of the other sites: H)", "what_changes": "the face", "here": "(000-1), at a surface N atom, with one top atom in four uncovered"}], "method": {"slab": "The slab has 8 atomic layers, and was built at the bulk's r²SCAN+rVV10 lattice constants. Its lowest two layers are held, as is the underside's ending of H on three dangling bonds in four and NH₃ on the fourth. The top's reconstruction and cover were chosen, and weren't tested against others. For this record DFT relaxed all but the 45 held atoms of the slab's 126 (Al₄₈N₅₁H₂₇), in a periodic cell of 10.75 by 10.75 Å at 120° (1.00 nm²) that is 27.5 Å high. Any DFT that went into making the slab beforehand, as for its lattice constants, was done in our DFT code, another plane-wave PAW code.", "dft": "Plane-wave PAW DFT in VASP 6.6.1, with a cutoff of 500 eV, a 2×2 mesh of k-points shifted from Γ by 0.5 and 0.5 of a step, Gaussian smearing of 0.02 eV and a dipole correction. Each gas is one molecule in a box, at the same cutoff. The PAW datasets are VASP's Al, C_GW_new, H_GW and N_GW_new, whose projectors are applied in real space on slabs. Structures were converged on r²SCAN+rVV10's own forces, to 0.03 eV/Å unless a doubt says otherwise, by our optimiser, in which a learned potential only chooses the next point. Each energy is then a single point from a fresh start, with its total moment held at a whole number. Where a closed shell on a slab had orbitals that polarise easily, or a narrow gap, a start with opposed moments was tried too, and a triplet if that won, if the gap was narrow or, in r²SCAN+rVV10, if one atom had filled and empty levels close together. A molecule with a small gap was tried at other total moments. Other methods began from r²SCAN+rVV10's moments, and on a slab kept an open shell's total. The lowest state is given, and that search can miss a lower one. The values in HSE06-D3(BJ), rev-vdW-DF2 and RPBE are such single points on r²SCAN+rVV10's structures, and not those methods' own minima or saddles. RPBE has no dispersion term, so can put a state that dispersion binds, as it does a large adsorbed molecule, far too high. Short launches in RPBE start each run, seed its spins, and print the charges of r²SCAN+rVV10's orbitals, which they then hold still. Their energies and forces, of which VASP can warn, aren't used.", "search": "Paths were searched with the potential PET-MAD (PET-MAD-S 1.6, learned from r²SCAN without spin), with D3(BJ) added. From 1 choice of reacting atoms it relaxed 80 poses with the bonds half made, tried to climb from 7 of them to saddles, and drove the bonds from 10 other starts, and found 10 paths, repeats included. One of the lowest paths was then tried in DFT. Each saddle has a negative curvature in DFT, and was followed down on both sides. A lower path, or another reaction altogether, may exist. Any barrier between the gas and the path's start wasn't searched for in DFT.", "zero_point_terms": "They are harmonic, from the vibrations of 9 atoms at and around the reacting bonds, with all the others held. Each is for r²SCAN+rVV10's own states, and needn't suit a method whose value is between others. DFT's are from central differences of 0.03 Å, which soften the turning of an X–H, so that a free H₂'s or HF's reads up to about 200i cm⁻¹. "}, "known_errors": ["This sort of step missed our check against measurements. Against 3 measured activation energies for an H atom to take hydrogen from silicon or diamond, with zero-point terms added and the lowest of our mechanisms for each, r²SCAN+rVV10 was off by 0.15 eV on average (131% of their mean size), and too low in each. Most of that error is diamond's, as silicon has almost no barrier. These checks, and any counts of repeated searches, are from calculations in our DFT code, another code. On our DFT code's structures for 81 cases, VASP's barriers and energies differed from that code's by a mean 0.016 eV in r²SCAN+rVV10 (1.4% of their mean size), by 0.009 eV or less in HSE06-D3(BJ) and RPBE (under 1%), and by 0.031 eV in rev-vdW-DF2 (3%). In the 38 quickest of 64 cases that were repeated whole, r²SCAN+rVV10's values differed by a median 0.013 eV (1%). But three of those searches ended with another path or site, and had values up to fourfold, or 1.5 eV, apart.", "In 94 random steps of this kind, a second search with two to four times the tries found a path more than 0.1 eV lower, or one with no barrier, in 6, where barriers averaged 1.0 eV. Six slower ones hadn't ended, and neither search can find a mechanism that wasn't among its routes.", "In our DFT code, a finer k-mesh moved barriers and reaction energies by under 0.01 eV on average (under 1%), and by 0.17 eV at most.", "Energies are electronic ones, extrapolated to no smearing, with no zero-point, thermal or entropy terms and no spin–orbit coupling. They hold for this slab and coverage, and the slab's size wasn't varied for this case."], "reacting_bonds": {"site_and_mechanism": "the radical bonds to the H atom", "bonds_to_form": ["C127–H125"], "bonds_to_break": ["N5–H125"]}, "outcome": "One saddle was found on the path.", "values": [{"quantity": "barrier", "definition": "The energy of the saddle less that of intermediate 1.", "eV": {"r²SCAN+rVV10": 0.48, "HSE06-D3(BJ)": 0.53, "rev-vdW-DF2": 0.32, "RPBE": 0.44}, "agreement": "The slab's 3 methods with dispersion span 0.21 eV, or 44% of r²SCAN+rVV10's value.", "zero_point_term_to_add_eV": {"r²SCAN+rVV10": -0.08}}, {"quantity": "saddle's energy from the gas", "definition": "The energy of the saddle less that of the reactants apart. It's negative where the saddle lies below the gas's level.", "eV": {"r²SCAN+rVV10": 0.27, "HSE06-D3(BJ)": 0.28, "rev-vdW-DF2": 0.11, "RPBE": 0.47}, "agreement": "The slab's 3 methods with dispersion agree on the sign, and span 0.17 eV, or 63% of r²SCAN+rVV10's value. RPBE, without dispersion, has the same sign as r²SCAN+rVV10.", "zero_point_term_to_add_eV": {"r²SCAN+rVV10": -0.04}}, {"quantity": "reverse barrier", "definition": "The energy of the saddle less that of the path's end.", "eV": {"r²SCAN+rVV10": 0.41, "HSE06-D3(BJ)": 0.4, "rev-vdW-DF2": 0.38, "RPBE": 0.52}, "agreement": "The slab's 3 methods with dispersion span 0.03 eV, or 7% of r²SCAN+rVV10's value.", "zero_point_term_to_add_eV": {"r²SCAN+rVV10": -0.16}}, {"quantity": "adsorption energy", "definition": "The energy of intermediate 1 less that of the reactants apart. It's negative where the gas binds, before it reacts. Only places near the reacting sites were searched.", "eV": {"r²SCAN+rVV10": -0.21, "HSE06-D3(BJ)": -0.26, "rev-vdW-DF2": -0.21, "RPBE": 0.03}, "agreement": "The slab's 3 methods with dispersion agree on the sign, and span 0.05 eV, or 24% of r²SCAN+rVV10's value.", "zero_point_term_to_add_eV": {"r²SCAN+rVV10": 0.04}}, {"quantity": "reaction energy", "definition": "The energy of the products apart less that of the reactants apart. It's negative where the step releases energy. The surface after was relaxed from this path's end, and may not be in its lowest form.", "eV": {"r²SCAN+rVV10": 0.04, "HSE06-D3(BJ)": 0.1, "rev-vdW-DF2": -0.11, "RPBE": -0.13}, "agreement": "The slab's 3 methods with dispersion disagree on the sign, and span 0.21 eV. RPBE, without dispersion, has the opposite sign to r²SCAN+rVV10.", "zero_point_term_to_add_eV": {"r²SCAN+rVV10": 0.09}}, {"quantity": "reaction energy before anything leaves", "definition": "The energy of the path's end less that of the reactants apart.", "eV": {"r²SCAN+rVV10": -0.14, "HSE06-D3(BJ)": -0.12, "rev-vdW-DF2": -0.27, "RPBE": -0.05}, "agreement": "The slab's 3 methods with dispersion agree on the sign, and span 0.15 eV, or 107% of r²SCAN+rVV10's value. RPBE, without dispersion, has the same sign as r²SCAN+rVV10.", "zero_point_term_to_add_eV": {"r²SCAN+rVV10": 0.12}}, {"quantity": "desorption energy of what leaves", "definition": "The energy of the products apart less that of the path's end. It includes the surface's relaxation afterwards, and no barrier to it was searched for.", "eV": {"r²SCAN+rVV10": 0.19, "HSE06-D3(BJ)": 0.22, "rev-vdW-DF2": 0.16, "RPBE": -0.07}, "agreement": "The slab's 3 methods with dispersion agree on the sign, and span 0.06 eV, or 32% of r²SCAN+rVV10's value. RPBE, without dispersion, has the opposite sign to r²SCAN+rVV10.", "zero_point_term_to_add_eV": {"r²SCAN+rVV10": -0.03}}], "rate_constants": {"about": "log₁₀ of rates in s⁻¹ over one saddle at one site, by harmonic transition-state theory. Each takes its method's energies, and r²SCAN+rVV10's quantum vibrations of the atoms that the zero-point terms cover, with those under 50 cm⁻¹ raised to that. The spread is that of the methods with dispersion. It isn't the whole error, since tunnelling, other paths, anharmonic motion and the other atoms' entropy are left out. None is given where a barrier is too low for the theory, or from a molecule that the method binds by under 3kT. They haven't been checked against measurements, and aren't rates of growth or etching.", "tables": [{"of": "From the gas over the saddle. It's for a free site and an ideal gas at 1 Torr, and holds while adsorbed molecules mostly desorb again. None is given where they would mostly fill the site.", "rates": [{"celsius": 1100, "log10_per_second": {"r²SCAN+rVV10": 3.4, "HSE06-D3(BJ)": 3.4, "rev-vdW-DF2": 4.0, "RPBE": 2.7}, "spread_in_decades": 0.6}, {"celsius": 1350, "log10_per_second": {"r²SCAN+rVV10": 3.7, "HSE06-D3(BJ)": 3.7, "rev-vdW-DF2": 4.2, "RPBE": 3.1}, "spread_in_decades": 0.5}, {"celsius": 1600, "log10_per_second": {"r²SCAN+rVV10": 3.9, "HSE06-D3(BJ)": 3.9, "rev-vdW-DF2": 4.3, "RPBE": 3.4}, "spread_in_decades": 0.4}]}]}, "notes": ["Where two minima follow each other on the path, the saddle between them wasn't located. They can differ in conformation or in bonding.", "In the potential, 10 of the 10 paths that were found reached the product with no saddle.", "HSE06-D3(BJ)'s exact exchange is on VASP's coarser grid (PRECFOCK = Fast). "], "states": {"about": "All of these are r²SCAN+rVV10's, unless a key names another method. An atom's number is its place in the cell, and a bonded neighbour is any atom within about 1.3 times the sum of the covalent radii, which at a saddle can be a mere contact. Energies count from the surface before the step, with any arriving gas far away. An imaginary wavenumber is from DFT's curvature along a direction that the optimiser's model gave, so its size is roughly a lower limit. Stiff vibrations are the harmonic ones above 1300 cm⁻¹, of the atoms around the reacting bonds alone. An atom's moment is that within its Voronoi cell. A slab's gap and edges are those of the whole thin slab at its k-points, surface states and underside included, so they aren't the material's own. Those points omit Γ, so they can overstate even the slab's gap, and serve only to compare states. Where a molecule has no bound empty level, its LUMO is a state of its box. The dipole is the whole cell's, and is positive where its positive end is on top. Bader's charges are from VASP's smooth valence density, in basins that critic2 found, and in tests lay up to 0.23 e from those of our DFT code (about 6% of Si's, and 10% of H's). ", "in_order": [{"state": "the surface before the step", "is": "a minimum", "lengths_Å": {"N5–H125": 1.02}, "stiff_vibrations_per_cm": [3413], "bonded_neighbours_Å": {"N5": "H125 1.02, Al18 1.89, Al19 1.91, Al15 1.91", "H125": "N5 1.02"}, "bader_charges_e": {"N5": -2.04, "H125": 0.41}, "gap_eV": {"r²SCAN+rVV10": 3.58, "HSE06-D3(BJ)": 4.06}, "band_edges_from_the_vacuum_eV": {"r²SCAN+rVV10": {"highest_filled": -4.28, "lowest_empty": -0.69}, "HSE06-D3(BJ)": {"highest_filled": -4.77, "lowest_empty": -0.71}}, "dipole_e_Å": 1.01}, {"state": "the arriving gas", "is": "a molecule of CH₃", "stiff_vibrations_per_cm": [1393, 1394, 3103, 3287, 3291], "bonded_neighbours_Å": {"C127": "H128 1.08, H129 1.08, H130 1.08"}, "bader_charges_e": {"C127": -0.11}, "moments_muB": {"molecule": 1.0, "C127": 0.73}, "homo_lumo_gap_eV": {"r²SCAN+rVV10": 3.83, "HSE06-D3(BJ)": 4.4}}, {"state": "the path's start", "is": "a minimum", "energy_eV": -0.15, "lengths_Å": {"C127–H125": 2.36, "N5–H125": 1.03}}, {"state": "intermediate 1", "is": "a minimum", "energy_eV": -0.21, "lengths_Å": {"C127–H125": 2.61, "N5–H125": 1.03}, "stiff_vibrations_per_cm": [1391, 1416, 3033, 3224, 3257, 3386], "bonded_neighbours_Å": {"N5": "H125 1.03, Al18 1.89, Al19 1.91, Al15 1.91", "H125": "N5 1.03", "C127": "H128 1.08, H130 1.08, H129 1.09"}, "bader_charges_e": {"N5": -2.05, "H125": 0.41, "C127": -0.24}, "moments_muB": {"cell": 1.0, "C127": 0.71}, "gap_eV": {"r²SCAN+rVV10": 2.05, "HSE06-D3(BJ)": 2.71}, "dipole_e_Å": 1.0}, {"state": "the saddle", "is": "a saddle", "energy_eV": 0.27, "lengths_Å": {"C127–H125": 1.31, "N5–H125": 1.29}, "angles_deg": {"N5–H125–C127": 176}, "imaginary_wavenumber_per_cm": 1446, "stiff_vibrations_per_cm": [1409, 1422, 3045, 3184, 3192], "bonded_neighbours_Å": {"N5": "H125 1.29, Al18 1.88, Al15 1.90, Al19 1.90", "H125": "N5 1.29, C127 1.31", "C127": "H128 1.09, H129 1.09, H130 1.09, H125 1.31"}, "bader_charges_e": {"N5": -1.86, "H125": 0.25, "C127": -0.1}, "moments_muB": {"cell": 1.0, "N5": 0.42, "C127": 0.31}, "gap_eV": {"r²SCAN+rVV10": 1.04, "HSE06-D3(BJ)": 1.89}, "dipole_e_Å": 1.0}, {"state": "the path's end", "is": "a minimum", "energy_eV": -0.14, "lengths_Å": {"C127–H125": 1.09, "N5–H125": 3.06}, "bonded_neighbours_Å": {"N5": "Al18 1.86, Al19 1.88, Al15 1.88", "H125": "C127 1.09", "C127": "H128 1.09, H125 1.09, H129 1.09, H130 1.09"}, "bader_charges_e": {"N5": -1.76, "H125": 0.03, "C127": -0.02}, "moments_muB": {"cell": 1.0, "N5": 0.77}, "gap_eV": {"r²SCAN+rVV10": 0.64, "HSE06-D3(BJ)": 1.53}, "dipole_e_Å": 0.91}, {"state": "the surface after the step", "is": "a minimum", "bonded_neighbours_Å": {"N5": "Al18 1.86, Al19 1.88, Al15 1.88"}, "bader_charges_e": {"N5": -1.77}, "moments_muB": {"cell": 1.0, "N5": 0.78}, "gap_eV": {"r²SCAN+rVV10": 0.57, "HSE06-D3(BJ)": 1.46}, "band_edges_from_the_vacuum_eV": {"r²SCAN+rVV10": {"highest_filled": -4.45, "lowest_empty": -3.88}, "HSE06-D3(BJ)": {"highest_filled": -4.9, "lowest_empty": -3.44}}, "dipole_e_Å": 0.91}, {"state": "the leaving gas", "is": "a molecule of CH₄", "lengths_Å": {"C127–H125": 1.09}, "bonded_neighbours_Å": {"H125": "C127 1.09", "C127": "H125 1.09, H129 1.09, H130 1.09, H128 1.09"}, "bader_charges_e": {"H125": -0.02, "C127": 0.09}, "homo_lumo_gap_eV": {"r²SCAN+rVV10": 9.67, "HSE06-D3(BJ)": 10.16}}]}, "structures": {"about": "Positions in Å of the reacting groups and the atoms that hold them, with the vacuum along +z. The slab is periodic in its plane, so two bonded atoms may be printed a cell apart. The minima and saddles are r²SCAN+rVV10's.", "the path's start": "N5 1.79 3.10 16.32; Al15 0.93 1.50 15.76; Al18 3.58 3.10 15.73; Al19 0.93 4.71 15.76; H125 1.81 3.10 17.35; C127 1.42 2.97 19.67; H128 0.71 2.19 19.41; H129 1.12 4.01 19.63; H130 2.41 2.70 19.99", "the saddle": "N5 1.79 3.10 16.24; Al15 0.92 1.48 15.76; Al18 3.59 3.10 15.72; Al19 0.92 4.72 15.75; H125 1.82 3.14 17.52; C127 1.88 3.28 18.82; H128 1.08 2.65 19.20; H129 1.73 4.35 18.96; H130 2.87 2.93 19.09", "the path's end": "N5 1.78 3.10 16.12; Al15 0.92 1.48 15.76; Al18 3.60 3.10 15.72; Al19 0.92 4.73 15.76; H125 2.48 2.28 18.98; C127 2.83 3.25 19.34; H128 2.49 3.40 20.36; H129 2.43 4.04 18.70; H130 3.92 3.28 19.32"}, "run_times": ["relaxations with the learned potential PET-MAD and D3(BJ) (126 atoms): 33 s on 8 vCPUs (AMD EPYC).", "search for the step's paths with the learned potential PET-MAD and D3(BJ) (130 atoms): 938 s on 16 vCPUs (Intel Xeon).", "r²SCAN+rVV10 relaxation in VASP, with the learned potential PET-MAD choosing the steps, 2 runs (125 to 126 atoms): 336 to 1,070 s each on 32 vCPUs (AMD EPYC, Intel Xeon).", "r²SCAN+rVV10 single point in VASP, after a rough start in RPBE, 6 runs (125 to 130 atoms): 376 to 997 s each on 32 vCPUs (AMD EPYC, Intel Xeon).", "r²SCAN+rVV10 relaxation of a molecule in VASP, with the learned potential PET-MAD choosing the steps, 2 runs (4 to 5 atoms): 88 to 657 s each on 8 vCPUs (AMD EPYC, Intel Xeon).", "r²SCAN+rVV10 single point of a molecule in VASP, after a rough start in RPBE, 2 runs (4 to 5 atoms): 85 to 381 s each on 8 vCPUs (AMD EPYC, Intel Xeon).", "r²SCAN+rVV10 search for saddles and their ends in VASP, with the learned potential PET-MAD choosing the steps (130 atoms): 28,567 s on 32 vCPUs (AMD EPYC).", "rev-vdW-DF2 single point of a molecule in VASP, after a rough start in RPBE, 2 runs (4 to 5 atoms): 38 to 192 s each on 8 vCPUs (AMD EPYC).", "RPBE single point of a molecule in VASP, after a rough start in RPBE, 2 runs (4 to 5 atoms): 22 to 85 s each on 8 vCPUs (AMD EPYC).", "HSE06-D3(BJ) single point of a molecule in VASP, after a rough start in RPBE, 2 runs (4 to 5 atoms): 39 to 82 s each on 8 vCPUs (AMD EPYC).", "rev-vdW-DF2 single point in VASP, after a rough start in RPBE (126 atoms): 432 s on 16 vCPUs (AMD EPYC).", "RPBE single point in VASP, after a rough start in RPBE (126 atoms): 202 s on 16 vCPUs (AMD EPYC).", "HSE06-D3(BJ) single point in VASP, after a rough start in RPBE, 5 runs (125 to 130 atoms): 2,849 to 6,239 s each on 32 vCPUs (AMD EPYC, Intel Xeon).", "rev-vdW-DF2 single point in VASP, after a rough start in RPBE, 4 runs (125 to 130 atoms): 452 to 551 s each on 32 vCPUs (AMD EPYC).", "RPBE single point in VASP, after a rough start in RPBE, 4 runs (125 to 130 atoms): 447 to 630 s each on 32 vCPUs (AMD EPYC, Intel Xeon).", "r²SCAN+rVV10 force constants by finite differences in VASP, 5 runs (125 to 130 atoms): 4,224 to 19,979 s each on 32 vCPUs (AMD EPYC, Intel Xeon).", "r²SCAN+rVV10 force constants by finite differences in VASP, 2 runs (4 to 5 atoms): 914 to 1,490 s each on 8 vCPUs (AMD EPYC)."]}